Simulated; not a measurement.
{"property": "core-level binding energies and their shifts (XPS)", "surface": "bare Ir(111)", "species": "NH (imidogen), adsorbed whole. Its N is bonded to 3 Ir of the surface, in a hollow with no atom of the next layer beneath it.", "structure_from": "r²SCAN+rVV10 in our DFT code relaxed it, after a search with a learned potential. It's the lowest structure found in which the adsorbate stays whole, and its reactions, which may lead lower, weren't searched for. In that functional it lies at -4.59 eV from the clean slab and the free adsorbate.", "series": ["Core levels after adsorption of NHx on bare Ir(111), changing the number of H", "Core levels after adsorption of NH on the close-packed faces of bare metals, changing the metal"], "slab": "The slab was cut from the bulk crystal, with 4 atomic layers. The lowest 2 are held at the bulk's places. Here its cell has 64 Ir, N and H in all, on 1.02 nm², which makes 0.98 of the added species per nm².", "definition": "A binding energy is the energy that takes one electron out of that atom's core shell, with the other electrons relaxed and the nuclei held, as in the main line of an X-ray photoelectron spectrum (XPS). It counts from the Fermi level. For a shift from a gas, the clean face's work function is added. A shift is this line less the other, so that a positive one is a higher binding energy. Its initial-state part is the change in the depth of the shell's Kohn–Sham level without a hole, and its final-state part is the rest, which is negative where the hole is better screened. Satellites, multiplets and vibrations are left out.", "method": "Plane-wave PAW DFT in VASP 6.6.1, in r²SCAN, RPBE and PBEsol, all on that one structure, with a cutoff of 450 eV, real-space projectors, Gaussian smearing of 0.15 eV, a shifted 3×3 mesh, and the Coulomb kernel cut off across the vacuum. The PAW files are Ir, N_GW and H. Each energy is the difference of two self-consistent total energies, with and without the hole (ΔSCF). The hole is spherical and has no spin, and the rest of the core is frozen. The runs have no spin. The electron goes to the Fermi level. Our own classical correction, for a charge and its mirror image with the calculated dipole, takes out the repulsion of the hole's periodic images. Charges are Bader's, from critic2, and count the hole's own. They're only a rough guide to a shift, since a hole makes its atom's basin swell, and the border between two atoms of one element moves easily. So a species' gain of Bader electrons overstates what the hole draws from the slab, most of all where its atom is bonded to the surface. A bond here is a distance within about 0.4 Å of the sum of two covalent radii.", "scale": "The calculation gives only differences, so each functional is made to match one measured line of each element, which no shift depends on: N 1s at 405.52 eV in NH3 gas (as given by Jana and Herbert, 2023); Ir 4f7/2 at 60.8 eV from the Fermi level in iridium (as given by the X-Ray Data Booklet).", "known_errors": "Our lab check was on faces of metals, clean and with atoms or small molecules. r²SCAN missed 19 measured shifts of the substrate's own top atoms by 0.07 eV on average, or 20% of their mean size (RPBE by 0.06 eV and PBEsol by 0.06 eV), and by 0.1 at most, and had the right sign in 15 of the 15 of 0.2 eV or more. It missed 34 binding energies by 0.20 eV on average, or 0.05% (RPBE by 0.26 eV and PBEsol by 0.27 eV), and by 0.7 at most. In a change of those from one species or surface to another it missed by 0.29 eV, or 23% of the changes' mean size. That met our own marks. On the molecules by which we chose the PAW files, r²SCAN's shifts differed on average from those of all-electron PySCF, whose whole core relaxes, by 0.04 eV for N (1%; 8 molecules; 0.02 eV in the final-state part alone). No all-electron calculation has tested the frozen core of Ir. In tests on Al, Cu or Ru, a line moved by 0.02 eV on average and 0.07 at most with the holes twice as far apart, at the same coverage (6 holes, in PBEsol); by 0.01 eV on average and 0.02 at most with a finer k-mesh (6 holes, in PBEsol); by 0.04 eV on average and 0.14 at most with a cutoff of 600 eV and exact projectors (6 holes, in r²SCAN). At the top of a tall species the holes' distance moved one by 0.11 eV. No thicker slab of a metal was tested. No shift of a surface species from a free molecule was checked against measurements, and such a one also has the error of the face's vacuum level. The lines are for this coverage, and include the field of the species in the other cells. In three PBEsol tests outside metals, a quarter of the coverage moved a line by 0.14 to 0.37 eV, or 14 to 27% of the species' change to the vacuum level. A line also depends on its structure: bonds 0.02 Å shorter moved one molecule's Hf 4f by 0.22 eV.", "substrate": {"about": "Its own lines are of a hole in a supercell of 64 atoms of the bulk crystal, at the slab's calculated lattice. The scales' crystals have lattices of their own, so even a pure metal's line can differ a little from the one that sets its scale.", "binding_energy_eV": {"Ir 4f7/2": {"r²SCAN": 60.81, "RPBE": 60.81, "PBEsol": 60.81}}, "clean_face's_work_function_eV": {"r²SCAN": 5.56, "RPBE": 5.35, "PBEsol": 5.64}, "work_function_with_the_species_in_r²SCAN_eV": 5.2}, "lines": [{"line": "N 1s", "atom": "N1", "which_is": "N in NH, bonded to H, and to 3 Ir of the surface", "atoms_like_it_with_itself": 1, "bond_lengths_ang": {"H": [1.02], "surface Ir": [2.0, 2.0, 2.01]}, "height_over_the_clean_face's_outermost_heavy_atom_ang": 1.3, "binding_energy_eV": {"r²SCAN": 398.04, "RPBE": 398.15, "PBEsol": 398.3}, "shifts": [{"from": "free NH3's N bonded to 3 H", "eV": {"r²SCAN": -1.92, "RPBE": -2.02, "PBEsol": -1.57}, "initial-state_part_in_r²SCAN_eV": 3.6, "final-state_part_in_r²SCAN_eV": -5.52}], "in_r²SCAN": {"bader_charge_without_and_with_the_hole_e": [-1.01, -1.1], "species'_gain_of_bader_electrons_with_the_hole": 0.92, "correction_for_the_hole's_images_already_included_eV": 0.0}}, {"line": "Ir 4f7/2", "atom": "Ir2", "which_is": "surface Ir bonded to 9 Ir, and to N of the species", "atoms_like_it_with_itself": 3, "bond_lengths_ang": {"Ir": "2.67 to 2.79", "species N": [2.0]}, "height_over_the_clean_face's_outermost_heavy_atom_ang": 0.1, "binding_energy_eV": {"r²SCAN": 60.6, "RPBE": 60.6, "PBEsol": 60.61}, "shifts": [{"from": "the substrate's own line", "eV": {"r²SCAN": -0.21, "RPBE": -0.21, "PBEsol": -0.2}, "initial-state_part_in_r²SCAN_eV": -0.26, "final-state_part_in_r²SCAN_eV": 0.05}], "in_r²SCAN": {"bader_charge_without_and_with_the_hole_e": [0.15, -0.01], "correction_for_the_hole's_images_already_included_eV": 0.0}}], "agreement_of_the_functionals": {"shifts_whose_sign_they_agree_on": 2, "shifts_whose_sign_they_disagree_on": 0, "their_mean_span": "0.23 eV, or 21% of the shifts' mean size"}, "clean_face's_top_atoms'_binding_energies_in_r²SCAN_eV": ["Ir bonded to 9 Ir, 0.0 Å deep: 60.34", "Ir bonded to 12 Ir, 2.2 Å deep: 60.96"], "structure": {"about": "In Å, with z along the outward normal. The atoms with lines are numbered, and the rest of the species and the slab's nearest atoms follow.", "cell_ang": [[10.844, 0.0, 0.0], [-5.422, 9.391, 0.0], [0.0, 0.0, 19.0]], "atoms": ["N1 0.00 0.00 0.00", "Ir2 1.40 0.79 -1.20", "H -0.01 0.00 1.02", "Ir -1.40 0.81 -1.19", "Ir 0.01 -1.61 -1.20", "Ir 4.06 0.78 -1.30", "Ir 2.71 3.12 -1.30", "Ir 2.71 1.56 -3.46", "Ir 2.76 -1.60 -1.29", "Ir 1.36 -0.79 -3.47", "Ir 0.01 1.55 -3.46", "Ir 0.00 3.18 -1.29", "Ir -2.75 -1.59 -1.29"]}, "run_times": ["the ground state of a slab in VASP, in PBEsol and then RPBE and then r²SCAN (66 atoms): 1,017 s on 16 vCPUs (AMD EPYC).", "a core hole of a slab in VASP, in PBEsol and then RPBE and then r²SCAN, 2 runs (66 atoms): 1,696 to 2,041 s each on 16 vCPUs (AMD EPYC, Intel Xeon)."]}